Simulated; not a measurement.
{"formula": "Cs2NaScCl6", "space_group": "Fm-3m", "property": "band gap", "method": {"name": "HSE06, without phonons or spin–orbit coupling, but for the values that name the coupling", "program": "dft"}, "structure": {"cell": {"a": 10.406}, "sites": [["Cs", "8c", 0.25, 0.25, 0.25], ["Na", "4a", 0, 0, 0], ["Sc", "4b", 0.5, 0.5, 0.5], ["Cl", "24e", 0.2613, 0, 0]], "relaxed_in": "r²SCAN+rVV10", "starting_structure": "a calculated one from the Open Quantum Materials Database"}, "values": {"band_gap_eV": 5.54, "gap_type": "direct", "valence_top_at": "Γ", "conduction_bottom_at": "Γ", "least_direct_gap_eV": 5.54, "band_gap_with_spin_orbit_eV": 5.51}, "ground_state": {"method": "r²SCAN+rVV10", "program": "dft", "energy_above_hull_meV_per_atom": 0, "band_gap_eV": 4.4, "magnetic_order": "none"}, "notes_on_the_results": {"notes": ["The gap with spin–orbit coupling is HSE06's, less the 0.03 eV that the coupling takes from the gap in r²SCAN on this structure.", "The remaining notes are on the crystal's structure and ground state.", "The crystal's relaxation began in space group C2/m with 10 atoms in the primitive cell, and ended within 0.03 Å of the higher symmetry of space group Fm-3m."], "on_the_method": {"known_error": "In our tests on ten ionic halides to which it gave 4 to 6 eV, HSE06 was 1.1 to 2.6 eV narrower than the measured band gap."}}, "run_times": {"this_property": ["HSE06 single point with band energies (10 atoms, 16 k-points, bands at 2 k-points): 13 s on 16 vCPUs (Intel Xeon).", "r²SCAN single point, 2 runs (10 atoms): 6 s (3×3×3 k-mesh) and 8 s (5×5×5 k-mesh) on 4 vCPUs (Intel Xeon).", "r²SCAN single point with band energies, 2 runs (10 atoms, 3×3×3 k-mesh): 7 s (bands at 14 k-points) and 16 s (bands at 33 k-points) on 4 vCPUs (Intel Xeon).", "r²SCAN+SOC single point with band energies (10 atoms, 3×3×3 k-mesh, with a search for the band edges over many further k-points): 8 s on 16 vCPUs (Intel Xeon).", "Together these used 8.1 vCPU-minutes.", "Of these, the runs added for a study of the band edges with spin–orbit coupling (methods run: r²SCAN, r²SCAN+SOC) used 4.6 vCPU-minutes.", "A calculation may also rest on runs that weren't added for it."]}}